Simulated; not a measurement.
{"material": "amorphous Hf₆₈Ta₃₂ oxide", "nominal_atomic_percent": {"Hf": 21.52, "O": 68.35, "Ta": 10.13}, "how_its_cells_were_made": "The learned potential PET-MAD-S 1.6 cooled 6 melts of about 99 atoms (starting temperature 4400 to 4500 K) at 97 to 99 K/ps, with its pressure corrected to DFT's, to 45% of their starting temperature, and then to 300 K in a few ps. VASP, in r²SCAN+rVV10 without spin, then relaxed each glass's atoms and volume at 0 K. Springs kept the hot anions from pairing. So fast a quench leaves more disorder than a real glass has, and the composition may really crystallise or unmix.", "cell": "Number 3 of 6. One cell's values scatter about the glass's.", "atoms_in_the_cell": {"Hf": 21, "O": 67, "Ta": 10}, "structure": {"method": "A learned potential's quench, last relaxed in r²SCAN+rVV10 by our DFT code.", "cubic_cell_side_angstrom": 10.651, "positions_angstrom": {"Hf": [[9.4, 8.35, 8.53], [2.08, 3.5, 0.61], [8.06, 1.05, 9.91], [3.47, 1.42, 5.6], [10.03, 3.26, 3.27], [2.64, 9.1, 7.86], [8.17, 6.59, 0.58], [1.8, 9.65, 3.26], [3.96, 7.62, 4.91], [5.09, 3.39, 8.66], [3.1, 0.45, 10.53], [8.54, 9.57, 2.13], [6.89, 0.4, 4.82], [5.15, 1.25, 2.16], [5.5, 8.55, 2.44], [7.91, 7.83, 4.8], [0.38, 0.97, 8.51], [9.64, 4.34, 9.12], [5.67, 8.63, 9.96], [7.41, 4.05, 5.84], [10.62, 4.7, 5.95]], "O": [[6.46, 5.67, 1.35], [10.55, 8.89, 2.38], [4.18, 9.72, 9.12], [0.92, 6.39, 6.65], [9.62, 2.29, 9.29], [6.95, 8.52, 0.79], [2.08, 0.73, 4.22], [4.68, 6.58, 2.93], [3.72, 9.1, 3.36], [0.33, 9.76, 4.82], [8.26, 3.33, 2.38], [4.28, 1.59, 9.31], [1.68, 1.96, 9.93], [4.72, 10.25, 1.0], [5.18, 4.1, 10.56], [9.0, 4.37, 7.19], [4.96, 0.93, 4.22], [5.49, 3.27, 2.58], [3.37, 1.89, 1.33], [6.59, 10.39, 9.41], [0.75, 4.75, 10.06], [5.55, 6.57, 9.55], [5.91, 4.68, 4.71], [1.87, 10.01, 1.27], [8.14, 4.35, 10.56], [0.72, 5.03, 3.74], [1.7, 1.12, 6.86], [2.49, 8.57, 5.94], [7.2, 8.13, 8.45], [9.45, 10.32, 9.09], [6.28, 4.67, 7.62], [6.58, 1.86, 0.68], [6.63, 10.46, 6.67], [5.9, 8.4, 4.54], [6.62, 10.42, 2.71], [3.99, 10.44, 6.82], [2.99, 5.41, 10.36], [3.4, 4.4, 8.05], [4.4, 7.74, 0.75], [8.89, 6.38, 9.3], [7.73, 7.66, 2.8], [9.0, 4.48, 4.67], [1.43, 7.18, 1.3], [1.64, 7.66, 3.97], [0.58, 9.12, 7.43], [9.91, 1.31, 3.7], [4.88, 2.18, 6.89], [1.59, 10.07, 9.47], [3.36, 4.66, 2.01], [0.51, 2.95, 5.16], [3.37, 5.76, 5.05], [0.48, 7.66, 9.47], [4.87, 7.44, 6.8], [9.24, 8.15, 6.52], [0.74, 4.17, 7.76], [0.62, 3.2, 1.75], [9.89, 7.12, 4.43], [9.33, 8.41, 0.34], [7.38, 6.38, 6.14], [6.74, 2.08, 8.56], [2.79, 7.23, 8.42], [8.81, 0.44, 0.99], [8.39, 9.74, 4.33], [9.6, 5.97, 1.77], [7.47, 2.19, 5.2], [9.81, 1.01, 6.8], [3.39, 3.16, 4.61]], "Ta": [[4.49, 5.82, 0.85], [5.44, 0.51, 7.97], [0.48, 8.07, 5.78], [2.03, 5.49, 8.6], [0.24, 1.02, 5.32], [0.65, 8.63, 0.41], [6.26, 6.62, 7.67], [6.87, 3.67, 1.25], [0.34, 6.6, 2.88], [4.25, 4.6, 3.87]]}}, "density": {"method": "The volume that VASP's r²SCAN+rVV10 gave after the learned potential's quench.", "known_error": "It was 4% from the measured density (root mean square) in 45 oxide glasses and dense films.", "g_per_cm3": 9.11}, "thermal_conductivity": {"method": "Calculated by the harmonic theory of Allen and Feldman, in r²SCAN+rVV10 without spin, by our plane-wave PAW DFT code. That relaxed the cell's atoms again at its volume, to 0.003 eV/Å, and found its force constants by perturbation theory, at 500 eV and Γ. They were interpolated to 4×4×4 wavevectors, with the long-ranged forces of the Born charges. A mode's diffusivity sums its couplings to the others by the heat flux, and we gave that sum's delta function a Gaussian's standard deviation of 1.1 meV, which is four spacings of the lower half of the modes. The modes have Bose–Einstein statistics, and the structure is frozen at every temperature. Anharmonicity, the long free paths of sound waves, any electrons' heat and a film's interfaces are left out.", "known_error": "It usually reads low, and it failed its check on films. For about 55 bulk oxide glasses at room temperature, it gave a median 0.8 of the measured value, and 0.65 to 1.1 for eight in ten. About a quarter of those were measured as diffusivities, which we multiplied by our own heat capacities. For 19 oxide and nitride films the median was 0.8 too, but that range was 0.5 to 1.6, and it predicted the changes between one laboratory's films no better than assuming none. In–Zn and In–Ga–Zn oxides read 0.45 to 0.75, and no oxide of Hf or Zr could be checked. Other temperatures are nearly unchecked, and the cold values can be much lower still, as Si₃N₄'s was at 100 K.", "at_300_k_w_per_m_k": 0.806, "along_x_y_and_z_at_300_k_w_per_m_k": [0.793, 0.762, 0.864], "by_temperature_w_per_m_k": {"100 K": 0.388, "150 K": 0.537, "200 K": 0.653, "250 K": 0.741, "300 K": 0.806, "400 K": 0.89, "500 K": 0.938, "600 K": 0.968}}, "dielectric_response": {"method": "Perturbation theory in r²SCAN+rVV10 by our DFT code, on a shifted 2×2×2 mesh, with the ions' part from the harmonic modes at Γ. One soft mode can dominate that part in a cell.", "known_error": "These weren't themselves checked against measurements. In 356 oxide cells both constants were a median 2% above those of a method in VASP, whose static constant erred by about 25% against measured oxides. That one was 1.6 to 1.8 times too high for five of nine films with much La or Zr, and only 0.4 to 0.6 of the four highest measured constants, those of Nb₂O₅, SrTa₂O₆, LaLuO₃ and a bismuth borate.", "electronic_dielectric_constant": 4.5, "static_dielectric_constant": 19.0, "mean_born_charges_e": {"Hf": 5.16, "O": -2.49, "Ta": 5.85}}, "run_times": ["r²SCAN+rVV10 relaxation, perturbation theory with a field and Allen–Feldman sums in our DFT code (98 atoms): 667 s on 16 vCPUs (AMD EPYC)."]}